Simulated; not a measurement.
{"formula": "Ca2PdGa3Al4", "space_group": "P-4m2", "property": "plasma frequency and Fermi velocity", "method": {"name": "r²SCAN", "program": "The DFT code and BoltzTraP2 26.3.1", "known_error": "In our tests on 28 metals, its plasma frequencies missed the measured ones by 13% in the median and were mostly too high, most of all in the magnets Fe and FeSn, at 1.7 and 2.6 times the measured."}, "notes": ["BoltzTraP2 interpolated the bands from 693 irreducible k-points. The sums over the Fermi surface are at 300 K, without spin–orbit coupling. The plasma frequency is Drude's, unscreened. All electrons are taken to have one mean free path λ, which isn't calculated. Correlations that make electrons heavier are left out."], "values": {"plasma_frequency_eV": 4.4, "rms_fermi_velocity_1e5_m_per_s": 7.27, "resistivity_times_mean_free_path_1e-16_ohm_m2": 19.6, "lowest_plasma_frequency_eV": 2.7, "highest_plasma_frequency_eV": 5.04, "resistivity_times_mean_free_path_along_best_axis_1e-16_ohm_m2": 15.5, "resistivity_times_mean_free_path_along_worst_axis_1e-16_ohm_m2": 41.1}, "structure": {"cell": {"a": 4.196, "c": 11.04}, "sites": [["Ca", "2g", 0, 0.5, 0.2426], ["Pd", "1a", 0, 0, 0], ["Ga", "1b", 0.5, 0.5, 0], ["Ga", "2g", 0, 0.5, 0.6425], ["Al", "1c", 0.5, 0.5, 0.5], ["Al", "1d", 0, 0, 0.5], ["Al", "2g", 0, 0.5, 0.8713]], "relaxed_in": "r²SCAN", "starting_structure": "a calculated one from the Alexandria database"}, "ground_state": {"method": "r²SCAN", "program": "dft", "energy_above_hull_meV_per_atom": 78, "magnetic_order": "none"}, "notes_on_the_results": {"notes": ["The plasma frequency is 5.04 eV in the ab plane and 2.70 along c, with a root mean square of 4.40. On their own k-mesh, these sums have 0.27 states per eV and atom at the Fermi level.", "The resistivity times λ is 15.5 × 10⁻¹⁶ Ω m² in the ab plane and 41.1 along c, with a harmonic mean of 19.6."]}, "run_times": {"this_property": ["r²SCAN single point with band energies (10 atoms, 256 k-points, bands at 50 k-points): 25 s on 4 vCPUs (AMD EPYC).", "r²SCAN single point with band energies, 6 runs (10 atoms, 256 k-points): from 12 s (bands at 115 k-points) to 19 s (bands at 693 k-points) on 16 vCPUs (AMD EPYC), summing to 91 s.", "BoltzTraP2, band interpolation and Boltzmann transport, 4 runs (10 atoms, 5 bands): from 5 s (50 irreducible k-points) to 10 s (693 irreducible k-points) on 4 vCPUs (AMD EPYC), summing to 27 s.", "Together these used 28 vCPU-minutes."]}}